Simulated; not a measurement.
{"series": "Core levels after adsorption of OHx on bare Co(0001)", "what_changes": "the number of H", "about": "These values are gathered from the members' own records, and the series may have further members that aren't given here. A pair of members is compared in the methods that have both. The methods disagree on it if two put it in opposite orders, each by more than any stated margin, and it's otherwise too close to tell if one is within that margin. Signs are counted likewise. A percentage is null where the mean size is within the margin. Agreement between methods doesn't show that they're right.", "quantities": [{"quantity": "O 1s binding energy from the Fermi level, in eV", "methods_and_checks": ["Plane-wave PAW DFT in VASP 6.6.1, as the difference of total energies with and without a core hole, corrected on a surface for the hole's periodic images. Each functional takes the same structure, which r²SCAN+rVV10 in our DFT code relaxed, mostly from a learned potential's proposal. Each element's binding energies are tied to one measured line, so the functionals' agreement on their size shows little, and it's their changes between members that test them. The runs have a frozen core, and on our test molecules r²SCAN's 2p shifts of Al, Si, P and S were on average 6 to 7% larger than all-electron PySCF's, by up to 0.6 eV, and some metals' were off by as large a share or more. A small shift whose initial- and final-state parts nearly cancel can be off by a larger one. A member with unlike atoms of an element gives the sort that its note names. Unless the quantity names an element, that atom can be of another element from one member to the next, as the one that binds comes first. Outside metals each face has its own zero, its vacuum level, so a change of binding energy between faces includes that of their potentials, and spectra wouldn't show it as it stands. Members can differ in their site and coverage, and their own records have the known errors."], "members": [{"member": "O", "note": "1s of O, bonded to 3 Co of the surface", "r²SCAN": 529.2, "RPBE": 529.53, "PBEsol": 529.76}, {"member": "OH", "note": "1s of O in OH, bonded to H, and to 3 Co of the surface", "r²SCAN": 531.6, "RPBE": 531.67, "PBEsol": 531.81}, {"member": "H2O", "note": "1s of O in H2O, bonded to 2 H, and to Co of the surface", "r²SCAN": 533.26, "RPBE": 533.22, "PBEsol": 533.18}], "agreement": {"margin": 0.1, "all methods": {"on_each_member's_sign": {"agree": 3, "disagree": 0}, "on_each_pair's_order": {"agree": 3, "disagree": 0}}, "RPBE against r²SCAN": {"on_each_member's_sign": {"agree": 3, "disagree": 0}, "on_each_pair's_order": {"agree": 3, "disagree": 0}, "mean_difference": 0.12, "mean_absolute_difference_as_percent_of_the_mean_size": 0.0, "mean_absolute_difference_in_changes_between_members_as_percent_of_their_mean_size": 9.1}, "PBEsol against r²SCAN": {"on_each_member's_sign": {"agree": 3, "disagree": 0}, "on_each_pair's_order": {"agree": 3, "disagree": 0}, "mean_difference": 0.23, "mean_absolute_difference_as_percent_of_the_mean_size": 0.1, "mean_absolute_difference_in_changes_between_members_as_percent_of_their_mean_size": 15.8}}}, {"quantity": "shift from the substrate's own line, of a surface atom that the species has changed, in eV", "methods_and_checks": ["Plane-wave PAW DFT in VASP 6.6.1, as the difference of total energies with and without a core hole, corrected on a surface for the hole's periodic images. Each functional takes the same structure, which r²SCAN+rVV10 in our DFT code relaxed, mostly from a learned potential's proposal. Each element's binding energies are tied to one measured line, so the functionals' agreement on their size shows little, and it's their changes between members that test them. The runs have a frozen core, and on our test molecules r²SCAN's 2p shifts of Al, Si, P and S were on average 6 to 7% larger than all-electron PySCF's, by up to 0.6 eV, and some metals' were off by as large a share or more. A small shift whose initial- and final-state parts nearly cancel can be off by a larger one. A member with unlike atoms of an element gives the sort that its note names. Unless the quantity names an element, that atom can be of another element from one member to the next, as the one that binds comes first. Outside metals each face has its own zero, its vacuum level, so a change of binding energy between faces includes that of their potentials, and spectra wouldn't show it as it stands. Members can differ in their site and coverage, and their own records have the known errors."], "members": [{"member": "O", "note": "2p3/2 of surface Co bonded to 9 Co, and to O of the species; its own record has a doubt", "r²SCAN": 0.03, "RPBE": 0.02, "PBEsol": 0.0}, {"member": "OH", "note": "2p3/2 of surface Co bonded to 9 Co, and to O of the species; its own record has a doubt", "r²SCAN": -0.09, "RPBE": -0.15, "PBEsol": -0.16}, {"member": "H2O", "note": "2p3/2 of surface Co bonded to 9 Co, and to O of the species; its own record has a doubt", "r²SCAN": -0.11, "RPBE": -0.15, "PBEsol": -0.15}], "agreement": {"margin": 0.1, "all methods": {"on_each_member's_sign": {"agree": 1, "disagree": 0, "too_close_to_tell": 2}, "on_each_pair's_order": {"agree": 2, "disagree": 0, "too_close_to_tell": 1}}, "RPBE against r²SCAN": {"on_each_member's_sign": {"agree": 1, "disagree": 0, "too_close_to_tell": 2}, "on_each_pair's_order": {"agree": 2, "disagree": 0, "too_close_to_tell": 1}, "mean_difference": -0.0367, "mean_absolute_difference_as_percent_of_the_mean_size": null, "mean_absolute_difference_in_changes_between_members_as_percent_of_their_mean_size": null}, "PBEsol against r²SCAN": {"on_each_member's_sign": {"agree": 1, "disagree": 0, "too_close_to_tell": 2}, "on_each_pair's_order": {"agree": 2, "disagree": 0, "too_close_to_tell": 1}, "mean_difference": -0.0467, "mean_absolute_difference_as_percent_of_the_mean_size": null, "mean_absolute_difference_in_changes_between_members_as_percent_of_their_mean_size": null}}}]}